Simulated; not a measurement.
{"formula": "Ca2In5Bi5", "space_group": "C2/m", "property": "Bader charges", "method": {"name": "r²SCAN+rVV10, with Bader's analysis of the density", "program": "our DFT code", "known_error": "In our tests on over 100 crystals, our DFT code's and VASP's mean charges of an element differed by 0.01 e in the median, and by about 0.3 e at most, in perchlorates, where our DFT code's match a calculation with all the electrons."}, "notes": ["Sites are numbered by element in the order of the structure's list, and are given only where an element's atoms differ by 0.05 e or more.", "A Bader charge is not an oxidation state: in a salt it's usually smaller, and in an alloy it also counts how the atoms share the space.", "Our own script averages the atoms' charges, and gives any maximum of the density on a bond between two like atoms of a non-metal or metalloid to those atoms.", "Electrons between the atoms, as in an electride, count as an atom's unless the density has a maximum there.", "The values leave out spin–orbit coupling."], "caution": "The crystal's structure or ground state is in some doubt; see the notes after the results.", "values": {"mean_charges_e": {"Ca": 1.36, "In": -0.07, "Bi": -0.48}, "charges_of_unlike_sites_e": {"In1": 0.16, "In2": 0.13, "In3": -0.38, "Bi1": -0.8, "Bi2": -0.25, "Bi3": -0.54}, "mean_basin_volumes_Å3": {"Ca": 15.9, "In": 29.4, "Bi": 36.7}}, "structure": {"cell": {"a": 17.221, "b": 4.454, "c": 11.365, "beta": 123.84}, "sites": [["Ca", "4i", 0.1596, 0, 0.5242], ["In", "2a", 0, 0, 0], ["In", "4i", 0.0782, 0, 0.7507], ["In", "4i", 0.1977, 0, 0.2518], ["Bi", "2d", 0, 0.5, 0.5], ["Bi", "4i", 0.2843, 0, 0.9134], ["Bi", "4i", 0.4489, 0, 0.7519]], "relaxed_in": "r²SCAN+rVV10", "starting_structure": "a calculated one from the Alexandria database"}, "ground_state": {"method": "r²SCAN+rVV10", "program": "our DFT code", "energy_above_hull_meV_per_atom": 108, "magnetic_order": "none"}, "notes_on_the_results": {"notes": ["The remaining notes are on the crystal's structure and ground state.", "The crystal's relaxation moved far from the starting structure."]}, "run_times": {"this_property": ["Our DFT code, r²SCAN+rVV10 single point with Bader charges (12 atoms, 288 k-points): 28 s on 16 vCPUs (Intel Xeon)."]}}